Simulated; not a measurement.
{"material": "amorphous Al oxynitride with 39% N", "nominal_atomic_percent": {"Al": 44.34, "N": 21.71, "O": 33.95}, "how_its_cells_were_made": "The learned potential PET-MAD-S 1.6 cooled 6 melts of about 97 atoms (starting temperature 3400 to 3900 K) at 75 to 86 K/ps, with its pressure corrected to DFT's, to 45% of their starting temperature, and then to 300 K in a few ps. VASP, in r²SCAN+rVV10 without spin, then relaxed each glass's atoms and volume at 0 K. Springs kept the hot anions from pairing. So fast a quench leaves more disorder than a real glass has, and the composition may really crystallise or unmix.", "cell": "Number 5 of 6. One cell's values scatter about the glass's.", "atoms_in_the_cell": {"Al": 44, "N": 22, "O": 33}, "structure": {"method": "A learned potential's quench, last relaxed in r²SCAN+rVV10 by our DFT code.", "cubic_cell_side_angstrom": 10.253, "positions_angstrom": {"Al": [[1.97, 2.54, 4.33], [0.52, 7.69, 5.26], [6.98, 2.57, 3.34], [4.23, 1.43, 2.71], [3.03, 9.88, 5.01], [6.78, 8.36, 9.27], [7.34, 5.03, 9.18], [5.19, 3.6, 0.25], [8.6, 4.57, 1.49], [9.81, 5.79, 7.58], [1.05, 5.42, 3.14], [9.47, 3.33, 4.13], [4.57, 4.23, 7.54], [9.88, 0.98, 8.7], [0.05, 2.83, 6.89], [3.15, 6.84, 3.94], [9.76, 1.69, 1.59], [3.84, 8.78, 2.16], [1.32, 9.95, 2.96], [4.7, 0.45, 10.1], [8.44, 6.33, 3.79], [0.33, 8.31, 8.11], [8.07, 0.59, 6.63], [1.81, 3.66, 8.6], [5.16, 1.78, 5.78], [2.12, 3.17, 1.34], [7.78, 7.03, 6.61], [8.73, 9.36, 3.63], [6.24, 6.43, 1.24], [1.74, 10.09, 0.23], [5.94, 4.91, 4.85], [4.29, 4.66, 2.68], [0.31, 5.55, 0.05], [6.49, 9.83, 1.93], [5.19, 9.6, 7.23], [2.82, 1.34, 7.89], [5.75, 7.76, 3.99], [3.36, 7.29, 7.85], [3.14, 5.93, 0.55], [2.15, 5.05, 6.03], [7.3, 2.04, 0.39], [9.18, 9.74, 0.56], [0.1, 0.41, 5.54], [7.53, 3.56, 6.67]], "N": [[1.1, 1.96, 8.16], [9.74, 10.19, 2.33], [6.96, 6.56, 4.93], [2.15, 9.04, 1.64], [4.0, 8.52, 4.07], [9.63, 7.37, 6.65], [1.89, 4.51, 10.24], [8.83, 3.02, 2.45], [1.19, 9.4, 4.81], [8.86, 1.29, 10.23], [8.59, 2.24, 7.38], [4.76, 0.01, 1.59], [0.8, 4.5, 7.23], [0.24, 9.54, 9.55], [1.65, 6.31, 4.79], [7.97, 5.26, 7.43], [2.76, 5.91, 2.35], [5.68, 3.59, 6.23], [2.69, 0.99, 3.65], [3.95, 3.01, 1.68], [3.8, 0.59, 6.49], [0.34, 2.22, 5.16]], "O": [[0.14, 6.72, 9.04], [7.3, 8.43, 7.62], [1.37, 3.58, 2.96], [6.98, 1.3, 2.0], [3.48, 7.08, 9.58], [9.71, 10.17, 7.18], [5.6, 4.46, 8.93], [4.88, 5.29, 1.01], [7.84, 3.19, 4.88], [8.65, 0.2, 4.99], [9.02, 4.73, 9.98], [3.08, 0.47, 9.45], [7.65, 5.96, 2.2], [10.18, 5.64, 1.75], [5.39, 7.68, 2.08], [4.67, 8.0, 6.94], [2.9, 3.65, 5.26], [7.5, 9.09, 0.56], [4.56, 5.8, 4.19], [5.96, 4.06, 3.26], [3.43, 5.56, 7.19], [1.24, 1.64, 1.01], [7.01, 3.82, 0.58], [6.85, 6.68, 9.86], [7.0, 9.04, 3.42], [5.47, 1.64, 4.04], [6.33, 0.57, 6.54], [1.91, 8.15, 7.37], [9.65, 5.08, 4.17], [5.48, 9.55, 9.03], [9.44, 7.77, 3.89], [3.45, 3.02, 8.21], [5.67, 1.91, 9.89]]}}, "density": {"method": "The volume that VASP's r²SCAN+rVV10 gave after the learned potential's quench.", "known_error": "It was 4% from the measured density (root mean square) in 45 oxide glasses and dense films.", "g_per_cm3": 3.12}, "thermal_conductivity": {"method": "Calculated by the harmonic theory of Allen and Feldman, in r²SCAN+rVV10 without spin, by our plane-wave PAW DFT code. That relaxed the cell's atoms again at its volume, to 0.003 eV/Å, and found its force constants by perturbation theory, at 500 eV and Γ. They were interpolated to 4×4×4 wavevectors, with the long-ranged forces of the Born charges. A mode's diffusivity sums its couplings to the others by the heat flux, and we gave that sum's delta function a Gaussian's standard deviation of 1.7 meV, which is four spacings of the lower half of the modes. The modes have Bose–Einstein statistics, and the structure is frozen at every temperature. Anharmonicity, the long free paths of sound waves, any electrons' heat and a film's interfaces are left out.", "known_error": "It usually reads low, and it failed its check on films. For about 55 bulk oxide glasses at room temperature, it gave a median 0.8 of the measured value, and 0.65 to 1.1 for eight in ten. About a quarter of those were measured as diffusivities, which we multiplied by our own heat capacities. For 19 oxide and nitride films the median was 0.8 too, but that range was 0.5 to 1.6, and it predicted the changes between one laboratory's films no better than assuming none. In–Zn and In–Ga–Zn oxides read 0.45 to 0.75, and no oxide of Hf or Zr could be checked. Other temperatures are nearly unchecked, and the cold values can be much lower still, as Si₃N₄'s was at 100 K.", "cautions": ["Some of these results are doubtful; see the notes after them."], "at_300_k_w_per_m_k": 1.54, "along_x_y_and_z_at_300_k_w_per_m_k": [1.71, 1.41, 1.49], "by_temperature_w_per_m_k": {"100 K": 0.568, "150 K": 0.92, "200 K": 1.19, "250 K": 1.39, "300 K": 1.54, "400 K": 1.73, "500 K": 1.83, "600 K": 1.9}, "notes_on_the_results": {"cautions": ["In this cell, halving or doubling the Gaussian changes the value at 100 K by 12%."]}}, "dielectric_response": {"method": "Perturbation theory in r²SCAN+rVV10 by our DFT code, on a shifted 2×2×2 mesh, with the ions' part from the harmonic modes at Γ. One soft mode can dominate that part in a cell.", "known_error": "These weren't themselves checked against measurements. In 356 oxide cells both constants were a median 2% above those of a method in VASP, whose static constant erred by about 25% against measured oxides. That one was 1.6 to 1.8 times too high for five of nine films with much La or Zr, and only 0.4 to 0.6 of the four highest measured constants, those of Nb₂O₅, SrTa₂O₆, LaLuO₃ and a bismuth borate.", "electronic_dielectric_constant": 3.43, "static_dielectric_constant": 10.3, "mean_born_charges_e": {"Al": 2.66, "N": -2.3, "O": -2.01}}, "run_times": ["r²SCAN+rVV10 relaxation, perturbation theory with a field and Allen–Feldman sums in our DFT code (99 atoms): 364 s on 16 vCPUs (Intel Xeon)."]}